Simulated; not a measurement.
{"formula": "Hg2Co3O8", "space_group": "P-1", "property": "magnetic ground state among collinear orders", "method": {"name": "r²SCAN+U (U = 2.3 eV on Co)", "program": "dft", "known_error": "On oxides and halides with a U in our tests, it told rightly whether a magnet has a net moment or is an antiferromagnet in 158 of 184, missed measured ordered moments by 0.3 μB on average, and gave an order to 10 of 11 that really have none. Its competing phases and elements may have used any of our builds. Put on one zero, their energies agreed within 0.13 meV per atom in nine of ten, but about one magnetic run in fifty ended in another state."}, "notes": ["The moments are spins alone, and a site's is that within a sphere whose radius is about 0.4 of its atom's shortest bond.", "A label such as Co1 counts that element's sites, in the structure's order.", "The values with spin–orbit coupling rest on a further run, with no atom moved and the spins started along c. All the others leave it out.", "In our tests on oxides, the gap in r²SCAN with a U missed measured ones by 0.5 eV on average, and was about as often too wide as too narrow.", "With a U, an order of the d orbitals can distort a crystal far more than it really does."], "caution": "Some of these results are doubtful; see the notes after them.", "values": {"magnetic_order": "ferrimagnetic", "kind_of_order_is_decided_in_this_method": false, "net_moment_μB_per_formula_unit": 1.0, "magnetisation_T": 0.08, "site_moments_μB": {"Co1": 1.0, "Co2": [0.81, -0.81], "O3": [-0.02, -0.09], "O4": [0.15, -0.15], "O2": [0.05, -0.05]}, "with_spin_orbit": {"sizes_of_spin_moments_μB": {"Co": {"from": 0.8, "to": 1.0}, "O": {"from": 0.01, "to": 0.15}}, "net_spin_moment_μB_per_formula_unit": 1.0}, "without_it_on_the_same_k_points": {"sizes_of_spin_moments_μB": {"Co": {"from": 0.81, "to": 1.0}, "O": {"from": 0.01, "to": 0.15}}, "net_spin_moment_μB_per_formula_unit": 1.0}, "list_of_orders": [{"order": "the ground state's order (spins opposed in all of the Co2–Co2 pairs at 2.80 Å, half of the Co1–Co2 pairs at 2.82 Å, half at 2.88 Å and half at 5.39 Å)", "energy_meV_per_magnetic_atom": -5.9}, {"order": "spins opposed in all of the Co2–Co2 pairs at 2.80 Å, none of the Co1–Co2 pairs at 2.82 Å, none at 2.88 Å and all at 5.39 Å", "energy_meV_per_magnetic_atom": -5.4}, {"order": "spins opposed in none of the Co2–Co2 pairs at 2.80 Å, none of the Co1–Co2 pairs at 2.82 Å, all at 2.88 Å and none at 5.39 Å", "energy_meV_per_magnetic_atom": -4.9}, {"order": "parallel spins", "energy_meV_per_magnetic_atom": 0}]}, "structure": {"cell": {"a": 4.898, "b": 5.714, "c": 6.139, "alpha": 63.61, "beta": 73, "gamma": 89.7}, "sites": [["Hg", "2i", 0.1762, 0.7139, 0.5558], ["Co", "1a", 0, 0, 0], ["Co", "2i", 0.4923, 0.2556, 0.9993], ["O", "2i", 0.1136, 0.687, 0.1923], ["O", "2i", 0.1158, 0.1315, 0.1916], ["O", "2i", 0.4046, 0.0865, 0.811], ["O", "2i", 0.4626, 0.589, 0.798]], "relaxed_in": "r²SCAN+U (U = 2.3 eV on Co)", "starting_structure": "a guess, made by putting other elements into a structure that a learned potential had relaxed, and scaling its cell"}, "ground_state": {"method": "r²SCAN+U", "program": "dft", "energy_above_hull_meV_per_atom": 102}, "notes_on_the_results": {"notes": ["By their coarse meshes of k-points, the list's energies can be several meV off.", "The crystal's relaxation began in space group C2/m with 13 atoms in the primitive cell, and didn't keep that symmetry.", "The magnetic order is undecided, since the lowest states are too close to rank with confidence. One of them has opposed spins and no net moment, and the values are for another. Spins are opposed in all of the Co2–Co2 pairs at 2.80 Å and in half of the Co1–Co2 pairs at 2.82 Å.", "This is the lowest state found from 23 collinear starts. The list's distances and energies, per Co, are from rougher runs with fewer k-points, on the structure relaxed from parallel spins. With the two compared states relaxed and with the full k-points, this state lies 6.0 meV per Co below parallel spins. The gap depends on the order: in r²SCAN+U and on the same k-points, another state, with opposed spins and no net moment, has a gap that is 0.06 eV narrower. The list leaves out further states, from −4.7 up.", "The electrons with a U may settle in several states, and this is the lowest that a search found in this cell. The orbitals with a U have less symmetry than the starting structure, and the atoms were free to follow. A run that starts from free atoms' orbitals, with high parallel spins, ends instead in another insulating state. That lies 25 meV per atom above the lowest state that a search of the orbitals finds, with both on a starting guess that a learned potential had relaxed and DFT hadn't."]}}